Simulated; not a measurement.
{"material": "amorphous SiO₂/largely crystalline HfO₂ with an oxide layer of 75% U and 25% Al", "family": "dipole layers between amorphous silica and largely crystalline hafnia", "design": {"dopant": "U", "codopant": "Al", "share": 25}, "added_cations_1e14_per_cm2": {"Al": 1.81, "U": 5.44}, "method": "Learned potentials made this structure. NEP89 quenched the two films, and PET-MAD relaxed them, and then, with every mass set to 25 u, melted the middle of the stack at 5000 K, held it at 3200 K for 4.5 ps, cooled it to 1400 K in 9 ps and then to 100 K, and relaxed it. r²SCAN at 500 eV (PAW, Γ point, dipole correction) then relaxed it for up to 12 steps, towards 0.12 eV/Å. Atoms tagged 0 stayed where the potentials put them, and those tagged 2 moved as one body. The undoped stacks' and crystalline oxides' values were calculated beforehand in the DFT code, with the same PAW files. A threshold shift is the vacuum step of a blank, which is the same stack with a layer of HfO₂, less this stack's.", "check_against_measurements": "This method missed its check: for six elements, differences between mean shifts were 0.32 V off, where 0.25 was allowed and predicting no change gives 0.44. That supports a large change's direction, and not its size. The other quantities are unchecked. Measured with Al alone, in other stacks: +40 mV for each 10¹⁴/cm² (Suarez-Segovia et al., IEEE Electron Device Letters), and +0.12 V for 0.56 nm of its oxide (Zheng et al., IEEE Transactions on Electron Devices, 2022). No measured shift was compared for U.", "limits": "There is no silicon channel, gate metal or fixed charge, and the layer was put at the interface by hand. The potentials have no explicit long-range electrostatics. PET-MAD's energies favour large dipoles more than r²SCAN's do, so it probably exaggerates differences between layers. The slab's free faces can set its gap. The melt's height is fixed by an assumed volume for each oxide, which the added thickness mostly repeats.", "note": "This is one small glass. Its step scatters from glass to glass by 0.6 to 1.2 V, depending on the layer, so only the mean of many is a prediction. A state's shares are as the DFT code divides it among the atoms, and another division would give other shares.", "zero_of_the_shifts": "The blank only adds HfO₂ to HfO₂, which should shift nothing, yet its vacuum step lies 0.26 ± 0.05 V from that of the stack with no layer, for an unknown cause. So the zero of these shifts is unsure by about that much, and those from the blank were mostly more negative than the measured ones. This layer's mean shift is negative from the blank and positive from the stack with no layer, so the calculation doesn't show which way it moves a threshold.", "threshold_shift_of_all_cells_V": {"mean": -0.113, "standard_error": 0.063, "cells": 118, "mean_from_the_stack_with_no_layer": 0.161}, "r2SCAN": {"vacuum_step_hafnia_less_silica_eV": -1.39, "slab_gap_eV": 1.684, "highest_filled_state_shares": {"O": 0.95, "Si": 0.0, "Hf": 0.04, "Al": 0.0, "U": 0.0}, "lowest_empty_state_shares": {"O": 0.1, "Si": 0.0, "Hf": 0.0, "Al": 0.0, "U": 0.9}, "threshold_shift_V": -0.285, "largest_force_left_eV_per_angstrom": 0.131, "dopants": {"Al": {"effective_coordination_number": 3.98, "oxygen_bond_angstrom": 1.768, "share_of_its_oxygens_on_Si": 0.12, "share_of_its_oxygens_on_Hf": 0.75}, "U": {"effective_coordination_number": 5.0, "oxygen_bond_angstrom": 2.05, "share_of_its_oxygens_on_Si": 0.37, "share_of_its_oxygens_on_Hf": 0.26}}, "Si_O_Si_bridges": 41, "oxygens_on_one_Si": 14, "O_O_bonds": 0}, "structure_from_the_learned_potentials": {"cell_angstrom": [10.5, 10.5, 30.0], "elements": "O O O Si O O O Si Si Si O O O O Si O O O O O O O O O O Si Si O O O Si Si O Si O O Si O O O Si Si Si O Si O O Si O O O O O O O O Si O Si O O Si Si O Si O Si Si O Si O O O Hf O O Hf O O Hf O O O Hf O O Hf Hf Hf O O Hf Hf O O O Hf Hf O O O O O O O Hf O Hf Hf Hf O O O O O O O Hf O O Hf O O Hf O Hf O O O Hf Hf O Hf O O O O O O O O Hf Hf O O O Al O O O O O O O O O U Al U O O O O U U O U O O O U O O", "tags": "10011101101011011000001010011010111000100000101001110010001011000011011122122111111212222111221121222212211112121222111122112111111121211222212111111111111111111111111111111", "positions_angstrom": [[5.235, 1.022, 13.771], [8.244, 7.063, 5.092], [1.873, 1.411, 6.911], [6.582, 7.091, 17.811], [2.478, 6.874, 12.763], [2.313, 6.473, 10.149], [1.326, 9.439, 7.18], [6.953, 6.462, 10.673], [9.823, 2.696, 9.524], [7.905, 9.722, 8.387], [6.742, 2.628, 12.129], [9.821, 8.393, 6.37], [8.294, 7.157, 11.218], [2.844, 1.316, 11.18], [4.308, 3.884, 6.3], [4.792, 10.138, 10.276], [5.32, 3.553, 10.24], [9.495, 9.501, 8.717], [7.973, 9.884, 5.176], [5.726, 4.216, 5.577], [7.394, 2.097, 5.444], [3.8, 10.243, 7.405], [9.147, 3.45, 12.374], [7.485, 3.846, 7.493], [7.304, 5.822, 9.223], [7.238, 3.66, 5.88], [0.405, 1.994, 6.66], [0.568, 2.453, 10.5], [6.46, 5.314, 11.716], [1.698, 5.361, 7.647], [6.038, 9.254, 10.81], [2.68, 9.256, 8.028], [2.781, 3.753, 10.23], [3.267, 10.307, 10.797], [8.556, 1.976, 10.249], [7.784, 0.582, 7.506], [1.443, 4.853, 6.116], [3.001, 4.612, 5.606], [6.689, 5.614, 17.226], [8.394, 4.509, 5.102], [8.338, 4.94, 8.351], [3.43, 1.327, 7.301], [1.965, 6.646, 8.586], [0.536, 7.417, 8.643], [9.338, 7.424, 12.409], [4.382, 4.26, 7.904], [9.417, 4.254, 9.337], [0.031, 8.687, 7.773], [7.431, 8.528, 7.349], [2.363, 9.704, 9.577], [2.572, 2.948, 16.214], [4.912, 7.398, 17.989], [0.649, 3.451, 6.024], [0.347, 5.81, 5.313], [7.21, 9.756, 9.811], [4.195, 2.248, 6.213], [9.213, 5.822, 5.628], [9.158, 5.789, 7.255], [5.758, 3.857, 11.764], [9.852, 1.128, 5.78], [0.281, 7.721, 11.695], [1.997, 2.686, 11.206], [8.248, 0.815, 5.953], [3.086, 7.684, 7.967], [8.273, 8.459, 5.933], [10.147, 2.132, 8.056], [1.478, 6.615, 11.532], [4.058, 3.413, 9.275], [3.798, 1.894, 8.773], [8.267, 2.204, 11.832], [3.253, 9.521, 12.204], [8.835, 8.672, 13.317], [9.246, 0.988, 22.632], [5.323, 9.825, 23.333], [10.106, 1.255, 18.556], [4.049, 2.682, 24.531], [5.522, 6.146, 23.02], [9.049, 9.871, 16.055], [9.583, 7.804, 22.207], [6.042, 3.709, 17.543], [7.716, 0.461, 18.728], [10.144, 8.042, 18.998], [0.435, 10.169, 20.705], [2.942, 7.708, 24.277], [3.641, 5.973, 15.727], [1.154, 4.358, 22.838], [5.416, 2.612, 22.99], [7.876, 0.946, 24.169], [0.485, 6.354, 22.82], [0.972, 9.297, 17.181], [2.978, 8.579, 19.735], [7.785, 4.417, 20.81], [2.702, 4.361, 24.14], [3.503, 9.663, 24.726], [6.284, 4.348, 19.581], [7.361, 6.697, 21.921], [0.084, 2.556, 23.097], [9.145, 0.921, 20.287], [6.121, 8.094, 23.822], [6.971, 5.933, 24.518], [3.908, 4.265, 22.495], [6.436, 4.331, 22.613], [4.99, 2.508, 20.92], [8.836, 9.466, 24.131], [1.248, 8.303, 23.368], [0.626, 5.815, 19.058], [7.656, 1.383, 15.283], [1.202, 2.52, 19.252], [8.588, 7.711, 20.373], [8.097, 7.567, 23.692], [8.451, 9.639, 20.979], [9.245, 2.615, 24.65], [9.795, 3.938, 15.3], [1.571, 2.691, 24.703], [1.672, 6.117, 24.581], [1.226, 0.699, 23.162], [5.452, 9.742, 20.796], [6.08, 1.085, 19.954], [0.165, 2.33, 20.917], [7.71, 7.975, 17.107], [10.333, 9.796, 22.569], [3.976, 7.735, 22.619], [9.392, 6.143, 13.398], [8.687, 1.122, 17.054], [6.26, 0.002, 24.908], [1.419, 9.488, 19.117], [4.813, 6.137, 20.907], [2.272, 4.079, 19.878], [4.244, 4.631, 18.219], [4.764, 7.994, 20.141], [4.24, 4.295, 20.296], [0.999, 6.408, 20.908], [8.008, 4.259, 24.016], [8.115, 3.188, 17.355], [6.539, 0.884, 22.604], [9.057, 5.665, 19.986], [5.163, 3.456, 15.695], [6.77, 2.698, 24.499], [9.401, 5.991, 24.028], [3.926, 0.886, 22.655], [4.127, 5.974, 24.539], [9.721, 8.056, 16.876], [2.801, 1.082, 24.301], [7.722, 2.34, 20.54], [0.204, 3.914, 18.22], [6.283, 9.549, 12.385], [9.438, 4.349, 16.992], [5.846, 7.645, 10.547], [2.132, 9.251, 14.698], [1.773, 3.072, 12.781], [6.365, 9.438, 15.096], [3.706, 10.388, 16.397], [0.308, 1.329, 16.025], [4.544, 3.862, 12.878], [8.718, 0.898, 12.675], [9.031, 3.894, 22.374], [3.496, 3.397, 14.609], [3.706, 6.108, 17.477], [0.036, 4.397, 13.507], [0.362, 7.352, 15.311], [2.884, 1.31, 14.385], [2.086, 6.54, 17.958], [1.696, 5.035, 14.496], [7.809, 10.261, 14.137], [2.016, 0.58, 16.182], [0.722, 5.185, 11.74], [4.447, 9.895, 13.935], [6.81, 7.521, 19.422], [9.74, 6.045, 17.357], [2.18, 0.838, 18.631], [2.267, 7.248, 14.814], [4.308, 8.048, 14.279], [5.476, 1.924, 18.333]]}, "structure_after_r2SCAN": {"cell_angstrom": [10.5, 10.5, 30.0], "elements": "O O O Si O O O Si Si Si O O O O Si O O O O O O O O O O Si Si O O O Si Si O Si O O Si O O O Si Si Si O Si O O Si O O O O O O O O Si O Si O O Si Si O Si O Si Si O Si O O O Hf O O Hf O O Hf O O O Hf O O Hf Hf Hf O O Hf Hf O O O Hf Hf O O O O O O O Hf O Hf Hf Hf O O O O O O O Hf O O Hf O O Hf O Hf O O O Hf Hf O Hf O O O O O O O O Hf Hf O O O Al O O O O O O O O O U Al U O O O O U U O U O O O U O O", "tags": "10011101101011011000001010011010111000100000101001110010001011000011011122122111111212222111221121222212211112121222111122112111111121211222212111111111111111111111111111111", "positions_angstrom": [[5.221, 0.854, 13.903], [8.244, 7.063, 5.092], [1.873, 1.411, 6.911], [7.012, 6.684, 17.891], [2.29, 6.54, 12.833], [2.338, 6.428, 10.138], [1.326, 9.439, 7.18], [6.886, 6.414, 10.647], [9.932, 2.706, 9.534], [7.905, 9.722, 8.387], [7.1, 2.727, 12.197], [9.821, 8.393, 6.37], [8.209, 7.058, 11.284], [2.928, 1.261, 11.189], [4.308, 3.884, 6.3], [4.817, 10.111, 10.26], [5.572, 3.298, 10.157], [9.495, 9.501, 8.717], [7.973, 9.884, 5.176], [5.726, 4.216, 5.577], [7.394, 2.097, 5.444], [3.8, 10.243, 7.405], [9.638, 3.019, 12.683], [7.485, 3.846, 7.493], [7.289, 5.824, 9.198], [7.238, 3.66, 5.88], [0.405, 1.994, 6.66], [0.81, 2.551, 10.33], [6.337, 5.262, 11.642], [1.698, 5.361, 7.647], [6.051, 9.212, 10.78], [2.68, 9.256, 8.028], [3.071, 3.777, 10.341], [3.294, 10.255, 10.778], [8.834, 1.884, 10.396], [7.784, 0.582, 7.506], [1.443, 4.853, 6.116], [3.001, 4.612, 5.606], [7.096, 5.225, 17.25], [8.394, 4.509, 5.102], [8.338, 4.94, 8.351], [3.43, 1.327, 7.301], [1.965, 6.646, 8.586], [0.536, 7.417, 8.643], [9.349, 7.186, 12.39], [4.382, 4.26, 7.904], [9.38, 4.23, 9.372], [0.031, 8.687, 7.773], [7.431, 8.528, 7.349], [2.361, 9.695, 9.574], [3.003, 2.335, 16.233], [5.371, 7.041, 18.129], [0.649, 3.451, 6.024], [0.347, 5.81, 5.313], [7.24, 9.735, 9.827], [4.195, 2.248, 6.213], [9.213, 5.822, 5.628], [9.158, 5.789, 7.255], [5.925, 3.702, 11.695], [9.852, 1.128, 5.78], [0.232, 7.516, 11.592], [2.172, 2.678, 11.157], [8.248, 0.815, 5.953], [3.086, 7.684, 7.967], [8.273, 8.459, 5.933], [10.147, 2.132, 8.056], [1.445, 6.45, 11.471], [4.227, 3.368, 9.271], [3.798, 1.894, 8.773], [8.543, 2.056, 11.98], [3.27, 9.399, 12.147], [8.968, 8.386, 13.404], [9.775, 0.495, 22.635], [5.852, 9.332, 23.335], [10.48, 0.871, 18.6], [4.578, 2.189, 24.533], [6.051, 5.652, 23.023], [9.298, 9.482, 16.0], [10.114, 7.306, 22.214], [6.421, 3.324, 17.477], [8.158, -0.036, 18.78], [10.602, 7.534, 18.998], [0.917, 9.66, 20.684], [3.471, 7.215, 24.279], [4.244, 6.033, 15.868], [1.683, 3.865, 22.84], [5.945, 2.119, 22.993], [8.405, 0.452, 24.171], [1.014, 5.861, 22.823], [1.246, 8.876, 17.163], [3.463, 8.133, 19.767], [8.246, 3.935, 20.814], [3.231, 3.868, 24.142], [4.032, 9.17, 24.728], [6.763, 3.859, 19.548], [7.885, 6.19, 21.927], [0.613, 2.063, 23.1], [9.598, 0.439, 20.348], [6.65, 7.6, 23.824], [7.5, 5.44, 24.52], [4.437, 3.772, 22.497], [6.966, 3.838, 22.616], [5.48, 2.034, 20.919], [9.365, 8.973, 24.133], [1.777, 7.81, 23.37], [1.069, 5.36, 19.069], [7.798, 0.979, 15.448], [1.64, 2.043, 19.253], [9.082, 7.216, 20.41], [8.626, 7.074, 23.694], [8.96, 9.133, 21.016], [9.774, 2.122, 24.652], [10.294, 3.748, 15.293], [2.1, 2.198, 24.705], [2.202, 5.624, 24.584], [1.755, 0.206, 23.164], [5.952, 9.294, 20.825], [6.528, 0.64, 19.91], [0.677, 1.824, 20.937], [8.101, 7.587, 17.144], [10.862, 9.302, 22.571], [4.505, 7.242, 22.621], [9.465, 5.855, 13.319], [9.061, 0.711, 17.116], [6.789, -0.491, 24.91], [1.841, 8.914, 19.112], [5.327, 5.636, 20.921], [2.765, 3.567, 19.853], [4.681, 4.272, 18.213], [5.226, 7.545, 20.266], [4.725, 3.819, 20.307], [1.521, 5.93, 20.892], [8.537, 3.766, 24.018], [8.544, 2.785, 17.3], [7.068, 0.391, 22.606], [9.562, 5.165, 19.999], [5.433, 3.173, 15.625], [7.299, 2.205, 24.501], [9.93, 5.498, 24.03], [4.455, 0.393, 22.657], [4.656, 5.48, 24.542], [10.091, 7.595, 16.84], [3.33, 0.588, 24.303], [8.181, 1.863, 20.556], [0.659, 3.473, 18.212], [6.294, 9.448, 12.376], [9.88, 3.928, 17.02], [5.816, 7.62, 10.494], [2.522, 8.792, 14.828], [1.968, 3.002, 12.753], [6.373, 9.093, 15.043], [3.98, 10.179, 16.304], [0.491, 0.996, 16.078], [4.719, 3.502, 12.785], [8.66, 0.63, 12.736], [9.539, 3.405, 22.359], [3.848, 2.728, 14.508], [4.156, 5.811, 17.602], [0.416, 4.36, 13.55], [0.678, 6.814, 15.24], [2.791, 0.908, 14.236], [2.485, 6.201, 17.933], [2.373, 4.633, 14.688], [7.945, 9.929, 14.26], [2.216, 0.207, 16.216], [0.74, 4.974, 11.614], [4.512, 9.558, 13.859], [7.298, 7.038, 19.497], [10.129, 5.621, 17.382], [2.518, 0.311, 18.581], [2.685, 6.75, 14.887], [4.471, 7.65, 13.856], [5.945, 1.522, 18.285]]}, "run_times": ["melt and quench of 2 cells with the learned potential PET-MAD, 64 runs (173 atoms): 2,999 to 6,741 s each on 4 vCPUs (AMD EPYC, Intel Xeon).", "r²SCAN relaxation, 126 runs (173 atoms): 633 to 6,068 s each on 16 vCPUs (AMD EPYC, Intel Xeon).", "HSE06 single point, 4 runs (173 atoms): 687 to 966 s each on 16 vCPUs (AMD EPYC, Intel Xeon)."]}